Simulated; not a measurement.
{"molecule": "Al(OAc)", "what": "The cross section and rate for the ionisation of (acetato)aluminium by electrons, with its polarisability, in the gas", "formula": "C2H3AlO2", "ligands": {"OAc": "acetato"}, "about": "Each species is calculated as one molecule in vacuum, in its lowest form found. Molecules are chosen to fill series, and some have never been made.", "series": ["The ions of M(OAc), in the gas", "The ions of AlX, in the gas", "The ions of AlMeₙ(OAc), in the gas", "The ions of Al(OAc)ₙ, in the gas"], "method": {"structure": "The lowest form found of the neutral, a singlet, from starts that the learned potential OrbMol-v2 proposed. It was relaxed in ωB97X-D3(BJ), in PySCF.", "cross_section": "The binary-encounter-Bethe (BEB) model of Kim and Rudd (Phys. Rev. A 50, 3954), a formula with no fitted constant, on the binding and kinetic energies of Hartree–Fock orbitals from PySCF 2.15.1. Those are in def2-TZVP. The level with the largest share (95%) of the orbital that ωB97X-D3(BJ)'s ion lacks is moved to ωB97M-V's vertical ionisation energy, as is any that lies above that, and the others keep Hartree–Fock's energies, which are often too deep. The rates depend strongly on those levels, so they're rougher than the peak. It's the total over all the ions that a collision gives, but leaves out excitation followed by autoionisation. Orbitals of like energies are listed together. Atoms beyond Ne have that basis uncontracted, and SBKJC core potentials, after Huo and Kim (Chem. Phys. Lett. 319, 576). Ionisation from those cores is left out.", "on_G₀W₀'s_levels": "The same sum, on ωB97X-D3(BJ)'s orbitals in that basis, with their binding energies from PySCF's G₀W₀ (density-fitted, by analytic continuation), and with no level moved. Each estimates a band of the photoelectron spectrum, without spin–orbit coupling, though beyond about 20 eV a real band often breaks up into satellites. Levels that DFT puts deeper than 40 eV only keep DFT's energies, and are marked so. A level's make-up is Löwdin's, in the free atoms' orbitals.", "dipole_and_polarisability": "ωB97M-V without its VV10 term, in PySCF, with all electrons in x2c-TZVPPall and diffuse functions. The polarisability is the electronic part alone, from the dipole in small static fields."}, "checks_against_measurements": ["On 13 measured peak cross sections of main-group molecules (etchants, CO2 and halides of Si, Ga, Ge and Sn), BEB on Hartree–Fock's levels is off by a mean of 1.54 Å² (20.6%), and it misses the limits that were set beforehand (20% in values, 50% in their differences, and 85% of those with the right sign). Its mean signed error is -9.8%, and its largest is 3.71 Å². Its differences between related molecules are 38% off, and 10 of the 11 that are clearly not zero have the right sign. On those 13, BEB on G₀W₀'s levels is off by 22.7%, and misses the limits too. On 7 more (alcohols, oxides of nitrogen and C2H2), which are too few to judge, the two are off by 12.5% and 20.6%, or 16.1% and 19.5% with a rough value for SiMe4.", "The rates, and the cross sections away from the peak, aren't checked.", "On 240 measured photoelectron bands up to 20 eV, of 50 small closed-shell molecules with no metal (matched in order), G₀W₀ is off by a mean of 0.24 eV (1.6%) and at most 1.0 eV, which passes the limit of 3% that was set beforehand. On 58 measured first bands of closed shells, many with heavy atoms, G₀W₀ is off by a mean of 0.15 eV (1.3%) and at most 0.5 eV, which passes the limit of 3% that was set beforehand. Radicals' aren't checked.", "On 16 measured polarisabilities (of hydrides, halides, three metallocenes and OsO4), ωB97M-V is off by a mean of 0.31 Å³ (3.6%), which passes the limit of 6% that was set beforehand, as do its trends. It had no case like this one, so this counts as unchecked."], "vertical_ionisation_energy_eV": {"ωB97M-V": 8.29, "PBE0-D3(BJ)": 8.13, "r²SCAN-D4": 7.97, "B2GP-PLYP-D3(BJ)": 8.15, "CCSD(T)": 8.3}, "Hartree–Fock_orbitals_[binding_eV,kinetic_eV,electrons]": [[7.9, 14.2, 2, "moved to the ionisation energy"], [13.2, 61.1, 2], [13.6, 65.5, 2], [14.7, 47.4, 2], [15.6, 35.2, 2], [16.0, 34.0, 2], [18.1, 37.9, 2], [19.0, 54.9, 2], [19.2, 49.2, 2], [21.4, 57.9, 2], [28.2, 38.7, 2], [36.5, 77.2, 2], [40.1, 66.2, 2], [308.4, 436.0, 4], [559.9, 794.4, 4]], "BEB_cross_section_Å²": {"10 eV": 0.556, "12 eV": 1.16, "15 eV": 2.0, "20 eV": 3.78, "30 eV": 6.65, "50 eV": 9.05, "70 eV": 9.62, "100 eV": 9.43, "200 eV": 7.62, "500 eV": 4.56, "1000 eV": 2.79}, "its_peak": {"eV": 76, "Å²": 9.64}, "BEB_rate_coefficient_for_Maxwellian_electrons_m³_per_s": {"kT = 2 eV": {"value": 5.8e-16, "with_the_methods'_highest_and_lowest_ionisation_energies": [5.7e-16, 7.2e-16]}, "kT = 3 eV": {"value": 3.3e-15, "with_the_methods'_highest_and_lowest_ionisation_energies": [3.3e-15, 3.8e-15]}, "kT = 5 eV": {"value": 1.6e-14, "with_the_methods'_highest_and_lowest_ionisation_energies": [1.6e-14, 1.8e-14]}, "kT = 10 eV": {"value": 7.1e-14, "with_the_methods'_highest_and_lowest_ionisation_energies": [7.1e-14, 7.5e-14]}}, "on_G₀W₀'s_levels": {"G₀W₀_levels_[binding_eV,kinetic_eV,electrons,make-up]": [[8.3, 18.6, 2, "64% Al 3s"], [11.9, 65.5, 4, "98% O 2p"], [13.5, 45.9, 2, "47% O 2p, 26% C 2p"], [14.5, 36.4, 2, "44% C 2p, 27% H 1s"], [15.0, 36.3, 2, "48% C 2p, 30% H 1s"], [16.7, 37.0, 2, "50% C 2p, 36% O 2p"], [17.0, 53.5, 4, "55% O 2p, 23% C 2p"], [19.1, 54.9, 2, "35% O 2p"], [24.9, 39.4, 2, "48% C 2s, 23% H 1s"], [30.8, 78.4, 2, "68% O 2s, 27% C 2p"], [34.1, 66.3, 2, "52% O 2s, 24% C 2s"], [282.1, 435.5, 4, "99% C 1s", "DFT's"], [523.3, 793.8, 4, "100% O 1s", "DFT's"]], "BEB_cross_section_Å²": {"10 eV": 0.484, "12 eV": 1.03, "15 eV": 2.11, "20 eV": 4.3, "30 eV": 7.53, "50 eV": 10.2, "70 eV": 10.8, "100 eV": 10.6, "200 eV": 8.51, "500 eV": 5.07, "1000 eV": 3.1}, "its_peak": {"eV": 76, "Å²": 10.8}, "BEB_rate_coefficient_for_Maxwellian_electrons_m³_per_s": {"kT = 2 eV": 5.5e-16, "kT = 3 eV": 3.3e-15, "kT = 5 eV": 1.7e-14, "kT = 10 eV": 8e-14}, "agreement": "Its first level, at 8.31 eV, is within 1% of ωB97M-V's vertical ionisation energy. Its peak is 12% above that on Hartree–Fock's levels, and its rate at kT = 3 eV is 2% above theirs."}, "in_ωB97M-V": {"dipole_moment_D": 2.38, "mean_polarisability_Å³": 10.3}, "atoms_in_ωB97X-D3(BJ)_Å": "Al 0.000 0.000 0.000; O -0.745 1.043 1.543; C -0.242 2.096 1.036; C -0.423 3.437 1.673; O 0.403 1.960 -0.052; H -0.624 3.327 2.737; H -1.282 3.920 1.199; H 0.456 4.056 1.495", "run_times": ["ωB97X-D3(BJ) relaxations of a neutral species, with its vibrations, and its single points in four functionals and with spin–orbit coupling, and its ions at that structure, its Hartree–Fock orbitals and its dipole in small fields, in PySCF (8 atoms): 391 s on 4 vCPUs (AMD EPYC).", "ωB97X-D3(BJ) single points of a neutral and its cation, with the neutral's Hartree–Fock orbitals and G0W0 levels, in PySCF (8 atoms): 50 s on 4 vCPUs (Intel Xeon)."]}